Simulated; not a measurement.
{"film": "amorphous Ga–Zn oxide (Ga:Zn = 1:2)", "defect": "one added H", "method": "Plane-wave PAW DFT in VASP 6.6.1, with the potentials In_d, Ga_d_GW, Zn, O and H, at 450 eV, in a periodic amorphous cell of about 72 metal atoms, made self-consistent at the one k-point (¼, ¼, ¼). Each run begins with a rough one in PBEsol, which in a charged cell gives a BRMIX warning, as it starts from neutral atoms. Every run is a single point at a structure that r²SCAN relaxed in our DFT code, in a cell that a learned potential had quenched. A defect's structure is a minimum from a search about one site. It needn't be the lowest there, nor its charge the stable one. The cell has one defect for about 100 O, and a uniform background cancels any charge. Its O are matched to the perfect film's by the least movement, which also names any vacant site, and a distance from the defect is from the nearest of that site and its H. r²SCAN and LAK are meta-GGAs, and HSE06 is a screened hybrid. A shift is a core electron's binding energy, as XPS sees it, less its element's mean in the perfect cell. An initial-state shift has no hole, and is that of the depth of r²SCAN's 1s level, for the metals too. A shift with the hole comes from the cost in total energy of taking an electron from one atom's O 1s, In 3d, Ga 2p or Zn 2p shell and out of the cell, while the valence electrons relax, without spin, and the atoms and the other core electrons are held. That cost less the 1s level's depth is set against its mean over eight O, or two atoms of that metal, drawn at random from the perfect cell, and the difference is added to the initial-state shift. A defect's cell is aligned with the perfect one on the levels of the half of the atoms that lie furthest from the defect. The atoms described are any hydroxyl's O, the nearest metal to any H on metal and, where electrons are trapped, the nearby metal or pair of metals whose spheres gain most s electrons in r²SCAN. Beside an H, those must also match the metals that hold the electrons in our DFT code. If that leaves no O or no metal, the most changed one is added, which is that within 4 Å whose 1s level the defect moves most, up or down. In, Ga and Zn count as bonded to O within 2.65, 2.35 and 2.5 Å, and to H within 2.45, 2.2 and 2.25, and H to O within 1.3.", "film's_making": "The film is modelled by 7 cubic, periodic and stoichiometric cells of 156 atoms, with no surface and no hydrogen of their own. A learned potential cooled each from a melt, at 30 K/ps from 1,900 to 700 K, at no pressure. Most compositions were cooled more slowly, but those like this one then tend to crystallise. 1 more of this film's cells was dropped for beginning to crystallise. r²SCAN relaxed the cells to zero pressure, though a cube keeps a shear stress of about 1 GPa, and aged them: it put a vacancy (neutral, and +2) or a proton at each O, or a hydride beside each metal atom, relaxed, undid that and relaxed again, and kept any form that was over 0.04 eV lower with no O–O or metal–metal bond. A wider search can still find lower ones. A sputtered or ALD film isn't made so, and its structure may differ.", "known_errors": "An initial-state shift can have the wrong sign beside a defect: in our first 450 or so defects, r²SCAN's hole added 0.4 to 1.0 eV at a hydroxyl, and took 0.3 to 1.0 eV from a metal with trapped electrons, 0.2 ± 0.1 from a hydride's metal and 0.1 ± 0.2 from an O beside a vacancy. Beside a charged defect that was alone, with no free carriers, the shifts would be roughly 0.2 eV higher for each positive charge and lower for each negative one, which can be 100% of them, and that isn't added. The few drawn atoms leave the zero of the shifts with a hole unsure by about 0.04 eV, or 8% of a shift of 0.5 eV. In five defects' cells, a cutoff of 600 eV or four k-points moved r²SCAN's shifts by at most 0.01 eV, or 2% of their mean size. Between gases, such shifts were within about 5% of those of PySCF with all electrons, though each metal had only two or three gases. No larger cell was tried, and no second code has repeated a film.", "lab_check": "Against hydroxyls' measured O 1s shifts in eight crystalline hydroxides and oxyhydroxides, r²SCAN's were 14% (0.16 eV) off on average, mostly too small, which passes our bar of 25%. LAK's and HSE06's were 12% off. In amorphous InGaZnO₄, ZnGa₂O₄ and ZnAl₂O₄, seven separations of O 1s from a metal's line, less the same in that metal's own oxide, were 92% (0.23 eV) off in r²SCAN, which misses that bar, though the sources themselves scatter by 0.1 to 0.3 eV. The shifts of metal–metal bonds in GaSe and InSe had the right sign and were 33% too small, but are too few for a test. No shift at a vacancy or a hydride was checked.", "series": "XPS shifts: added H atoms in amorphous Ga–Zn oxide (Ga:Zn = 1:2)", "cell": {"name": "cell 6, site 99", "atoms_with_no_defect": "Ga24 Zn48 O84", "side_Å": 12.54, "film's_density_g/cm³": 5.14}, "charge": "+1", "hydrogen_is": "a hydroxyl", "atoms_within_4_Å_of_the_defect_or_described_below,_by_their_numbers_in_this_cell,_xyz_in_Å": "H 156: 0.00 0.00 0.00; O 95: 0.46 -0.66 0.59; O 122: -0.62 1.06 -1.20; Ga 14: 0.24 -0.14 2.40; Zn 43: 1.77 -1.50 -0.71; Zn 58: -2.39 0.51 -0.68; O 117: -2.37 -1.41 -0.55; O 134: -0.40 1.59 2.30; Zn 51: 0.06 0.28 -2.85; Zn 54: 1.25 2.32 1.46; O 79: 1.98 -0.29 -2.27; Zn 41: -0.29 2.92 -1.01; O 104: 2.78 2.00 0.19; O 76: -0.42 -1.61 -3.02; Zn 64: 2.82 1.28 -1.56; Ga 3: -1.64 -2.38 -1.96; O 98: -3.15 0.97 1.21; O 75: 1.91 -0.50 3.07; O 99: -1.09 -1.04 3.41; O 137: 1.49 -3.37 -1.02; Ga 20: -2.52 -2.86 0.67; Zn 65: -2.88 -0.25 2.63; O 81: 1.00 3.80 0.19; O 85: -1.67 3.57 0.30; O 105: 3.53 -1.82 0.22", "about_this_form": ["The film doesn't go back once this defect is undone, so its changes include a lasting rearrangement."], "atoms": [{"line": "O 1s of atom 95", "is": "a hydroxyl's O", "neighbours_(and_how_many_O_each_metal_has)": "Ga at 1.89 Å (4 O), Zn at 2.03 Å (4 O); H at 0.999 Å", "from_the_defect_Å": 1.0, "in_the_perfect_film": "Ga at 1.86 Å (4 O), Ga at 1.94 Å (5 O), Zn at 2.10 Å (4 O)", "moved_from_there_Å": 0.87, "initial-state_shift_in_r²SCAN_eV": 0.63, "of_which_the_change_from_the_perfect_film_eV": 0.47, "shift_with_the_hole_eV": {"r²SCAN": 1.19, "LAK": 1.36, "HSE06": 1.22}}, {"line": "Zn 2p of atom 41", "is": "the most changed metal within 4 Å", "neighbours": "O at 1.89, 1.97, 2.01 and 2.02 Å; nearest metal Zn at 2.80 Å", "from_the_defect_Å": 3.1, "in_the_perfect_film": "O at 1.86, 1.97, 1.99 and 2.04 Å; nearest metal Zn at 2.76 Å", "moved_from_there_Å": 0.06, "initial-state_shift_in_r²SCAN_eV": 0.14, "of_which_the_change_from_the_perfect_film_eV": 0.31, "shift_with_the_hole_eV": {"r²SCAN": 0.01, "LAK": 0.0, "HSE06": -0.01}}], "other_atoms_within_4_Å": {"columns": "the atom (and its neighbours), its distance from the defect in Å, its initial-state shift in r²SCAN, and the change in that from the perfect film, in eV", "rows": ["O 122 (Zn3) 1.72 -0.17 0.51", "Ga 14 (4 O) 2.42 0.44 0.28", "Zn 43 (4 O) 2.42 -0.05 -0.18", "Zn 58 (4 O) 2.53 -0.28 0.28", "O 117 (Ga2Zn) 2.81 -0.34 0.29", "O 134 (GaZn2) 2.83 0.16 0.14", "Zn 51 (4 O) 2.87 -0.09 0.19", "Zn 54 (4 O) 3.02 0.10 0.17", "O 79 (GaZn3) 3.03 0.39 0.04", "O 104 (Zn4) 3.43 -0.15 0.04", "O 76 (GaZn2) 3.44 -0.27 0.10", "Zn 64 (4 O) 3.47 0.17 0.09", "Ga 3 (4 O) 3.49 -0.11 0.09", "O 98 (GaZn3) 3.51 0.37 0.07", "O 75 (Ga2Zn) 3.65 0.30 0.03", "O 99 (Ga3Zn) 3.72 1.03 0.24", "O 137 (Zn4) 3.83 -0.48 0.22", "Ga 20 (5 O) 3.88 0.32 0.29", "Zn 65 (4 O) 3.91 0.37 -0.19", "O 81 (Zn4) 3.94 -0.16 0.14", "O 85 (GaZn3) 3.96 0.36 0.01", "O 105 (Zn4) 3.97 0.06 0.05"]}, "initial-state_shifts_in_r²SCAN_of_the_cell's_83_O_other_than_a_hydroxyl's": {"mean_change_from_the_perfect_film_of_the_13_within_4_Å_eV": 0.14, "greatest_eV": {"here": 1.03, "at_the_same_sites_in_the_perfect_film": 0.89}, "number_over_+0.8_eV": {"here": 2, "at_the_same_sites_in_the_perfect_film": 1}}, "rough_addition_to_the_shifts_beside_the_defect_if_it_were_alone,_with_no_background_or_free_carriers,_as_a_point_charge_in_the_film's_calculated_static_permittivity_eV": 0.25, "mean_seconds_for_one_hole_on_16_vCPUs,_with_the_last_two_starting_from_r²SCAN's_orbitals": {"the start in PBEsol": 206, "r²SCAN": 272, "LAK": 280, "HSE06": 2598}, "run_times": ["r²SCAN ground state, with core levels and field gradients, in VASP, 2 runs (156 to 157 atoms): 469 to 522 s each on 16 vCPUs (AMD EPYC, Intel Xeon).", "single points with a core hole in r²SCAN, then LAK, then HSE06, in VASP, 2 runs (157 atoms): 3,058 to 3,658 s each on 16 vCPUs (AMD EPYC).", "LAK ground state, with core levels and field gradients, in VASP (157 atoms): 425 s on 16 vCPUs (AMD EPYC).", "HSE06 ground state, with core levels and field gradients, in VASP (157 atoms): 2,991 s on 16 vCPUs (AMD EPYC)."]}